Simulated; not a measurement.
{"formula": "Li2GeO3", "space_group": "Cmc2_1", "property": "relaxed structure and ground state", "method": {"name": "vdW-DF3-opt2", "program": "VASP 6.6.1", "in_general": "The crystal is relaxed with density functional theory in VASP, a plane-wave PAW code, using vdW-DF3-opt2, a nonlocal van der Waals functional, with spin. DFT starts from a learned potential's guess (PET-MAD or PET-OMat) where that lies near the starting structure, and from the starting structure too where the guess goes far. A few collinear magnetic orders are tried wherever a moment survives, and the relaxation keeps the starting symmetry unless such an order lowers it. All this is at 0 K, for perfectly ordered crystals, without zero-point energy, spin–orbit coupling or a Hubbard U. VASP gives the energies, forces and stresses, and our own optimiser moves the atoms and the cell, with the stress corrected for the finite cutoff."}, "structure": {"cell": {"a": 9.605, "b": 5.461, "c": 4.882}, "sites": [["Li", "8b", 0.1749, 0.1588, 0], ["Ge", "4a", 0, 0.3203, 0.4911], ["O", "4a", 0, 0.3623, 0.8644], ["O", "8b", 0.1543, 0.1807, 0.3962]], "relaxed_in": "vdW-DF3-opt2", "starting_structure": "a measured one from the Crystallography Open Database", "before_relaxation": {"space_group": "Cmc2_1", "cell": {"a": 9.634, "b": 5.481, "c": 4.843}, "sites": [["Li", "8b", 0.1758, 0.156, 0], ["Ge", "4a", 0, 0.3218, 0.4847], ["O", "4a", 0, 0.3685, 0.855], ["O", "8b", 0.1522, 0.1827, 0.3933]]}}, "values": {"volume_Å3_per_atom": 10.67, "density_g_per_cm3": 3.49, "formation_energy_eV_per_atom": -2.116, "band_gap_eV": 3.65, "least_direct_gap_eV": 3.73, "magnetic_order": "none"}, "measured": ["Measured at an unlisted temperature: a = 9.634 Å, b = 5.481 Å and c = 4.843 Å (Zeitschrift für Kristallographie 154, 77, 1981; COD 8103600). The relaxed volume is 0.1% larger. In the measured cell, the relaxed fractional coordinates put every atom within 0.05 Å of its measured place."], "notes_on_the_results": {"notes": ["Relaxed Li₂GeO₃: space group Cmc2_1, 12 atoms in the primitive cell, 10.67 Å³ per atom, 3.49 g/cm³", "Neighbours: Li has 4 O (2 at 1.93, 1 at 1.95 and 1 at 2.12 Å) [LiO₄ tetrahedron, angles 101 to 117°]. Ge has 4 O (2 at 1.73 and 2 at 1.84 Å) [GeO₄ tetrahedron, angles 102 to 118°]. O1 has 2 Ge at 1.84 Å (117° apart) and 2 Li at 2.12 Å. O2 has 1 Ge at 1.73 Å and 3 Li (2 at 1.93 and 1 at 1.95 Å). The shortest Li–Li distance is 2.99 Å, Li–Ge 3.06 Å and Ge–Ge 3.13 Å.", "Formation energy: −2.116 eV per atom, from bcc Li (space group Im-3m), Ge (space group Fd-3m) and O₂ molecules.", "Magnetism: no moments survive from a start with parallel spins.", "Band gap (vdW-DF3-opt2): 3.65 eV, indirect, from the zone-boundary point k = (0, 0, 0.5) to Γ. The least direct gap is 3.73 eV, at Γ. Here k is in the reciprocal axes of the conventional cell."]}, "run_times": {"this_calculation": ["VASP, vdW-DF3-opt2 single point, 2 runs (12 atoms): 51 s (48 k-points, spin-polarised, light settings) and 66 s (144 k-points) on 16 vCPUs (AMD EPYC).", "The learned potential PET-OMat, finite-difference Hessian to precondition DFT's relaxation (12 atoms): 12 s on 4 vCPUs (AMD EPYC).", "VASP, vdW-DF3-opt2 relaxation (12 atoms, 48 k-points, 3 steps): 81 s on 16 vCPUs (AMD EPYC).", "VASP, vdW-DF3-opt2 single point with band energies (12 atoms, 96 k-points, bands at 135 k-points): 2.0 min on 16 vCPUs (AMD EPYC).", "Together these used 85 vCPU-minutes."]}}